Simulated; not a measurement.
{"formula": "CsTlRhF6", "space_group": "P312", "property": "band gap", "method": {"name": "HSE06, without phonons or spin–orbit coupling", "program": "dft", "known_error": "In our one test on a magnet of a 4d or 5d metal HSE06's gap was about 2 eV wider than the measured one, and in 44 magnetic insulators of 3d metals it missed by 0.7 eV on average."}, "notes": ["Whether the gap is direct is judged in the zone of the magnetic cell, which is twice as large as the crystal's primitive cell and folds its bands.", "Spin–orbit coupling, which is left out, may narrow or close this gap.", "In our tests on 202 insulators with thallium, it took 0.15 eV off the gap in the median, and up to 1.0.", "An atomic sphere holds only a third to three quarters of a 4d or 5d ion's spin.", "The remaining notes are on the crystal's structure and ground state.", "The magnetic orders were compared without spin–orbit coupling, which is strong on Rh, and can change which is lowest.", "r²SCAN can choose the wrong magnetic order, or give one to a crystal that really has none."], "caution": "The crystal's structure or ground state is in some doubt; see the notes after the results.", "structure": {"cell": {"a": 6.274, "c": 5.856}, "sites": [["Cs", "1a", 0, 0, 0], ["Tl", "1d", "1/3", "2/3", 0.5], ["Rh", "1f", "2/3", "1/3", 0.5], ["F", "6l", 0.4126, 0.0786, 0.6866]], "relaxed_in": "r²SCAN", "starting_structure": "a calculated one from the Alexandria database"}, "values": {"band_gap_eV": 0.97, "gap_type": "direct", "least_direct_gap_eV": 0.97, "band_gap_with_spin_orbit_eV": null, "sizes_of_the_largest_moments_within_atomic_spheres_μB": {"Rh": 0.58}}, "ground_state": {"method": "r²SCAN", "program": "dft", "energy_above_hull_meV_per_atom": 60, "band_gap_eV": 0.3, "band_gap_with_spin_orbit_eV": 0.24, "magnetic_order": "antiferromagnetic", "kind_of_order_is_decided_in_this_method": false}, "notes_on_the_results": {"notes": ["HSE06 with spin–orbit coupling isn't set up here for magnets. The change that the coupling makes in r²SCAN would leave a gap of 0.91 eV, but what it does to this partly filled shell there needn't hold in HSE06.", "The remaining notes are on the crystal's structure and ground state.", "The magnetic order is undecided, since the lowest states are too close to rank with confidence.", "The gap depends on the order: in r²SCAN and on the same k-points, another state, with a net moment of 1.0 μB per formula unit, has a gap that is 0.08 eV narrower."]}, "run_times": {"this_property": ["HSE06 single point with band energies (18 atoms, 32 k-points, bands at 1 k-point, spin-polarised): 3.4 min on 16 vCPUs (Intel Xeon).", "HSE06 single point with band energies (18 atoms, 32 k-points, bands at 1 k-point, spin-polarised): 96 s on 32 vCPUs (Intel Xeon).", "PBEsol+U single point, 6 runs (18 atoms, 12 k-points, spin-polarised): 8 to 12 s each on 4 vCPUs (Intel Xeon), summing to 57 s.", "PBEsol+U search for the lowest filling of the orbitals (18 atoms, 12 k-points, spin-polarised, light settings): 17 s on 4 vCPUs (Intel Xeon).", "Together these used 1.9 vCPU-hours."]}}